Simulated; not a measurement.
{"property": "XPS core-level shifts at a defect", "host": "wurtzite GaN", "formula": "GaN", "space_group": "P6_3mc", "defect": "Ga on a site of N", "symbol": "Ga_N(-2)", "charge": -2, "series": ["Core-level shifts of the host's atoms around native defects in wurtzite GaN"], "method": "Every value is calculated by DFT, and not measured, in the plane-wave PAW program VASP 6.6.1. The cell has 156 sites, on a lattice from r²SCAN in our DFT code, with one mean-value k-point, a cutoff of 410 eV, a finer grid for the density than usual and the PAW files Ga_d_GW and N. The start is the lowest state of this charge in an earlier search of many sites, shapes and spins, in r²SCAN and HSE06. Its relaxation is in the meta-GGA r²SCAN, as a closed shell. That state's bonds, charges and core levels are used to choose at most three atoms, within 5.5 Å of the defect. On that structure, r²SCAN, the screened hybrid HSE06 and the GGA PBEsol give each one's binding energy as the difference of two total energies (ΔSCF), without and with a whole core hole. Its electron leaves the cell, the valence electrons relax, and the atoms and the other core electrons are held. The hole has no spin, and there is no spin–orbit coupling. Such an energy holds a constant of the PAW file, so only its shift is given, from a reference in the same supercell. Our own code aligns each cell with the perfect one by its far atoms' core levels, and takes out the potential of a charged defect's images, as Kumagai and Oba's point charges (Phys. Rev. B 89, 195205) in the crystal's calculated static permittivity. Bader charges are from critic2, with the smooth valence density summed in the whole density's basins, so they can differ from all-electron ones. The warm-ups start from neutral atoms' density, which in a charged cell draws a harmless warning from VASP's mixer (BRMIX).", "definitions": "A positive shift is to a higher binding energy. It's that between two peaks of one sample, with one Fermi level, in the limit of few defects. A defect that moves the Fermi level also moves all the peaks together, which isn't counted. A charged defect's own potential is counted, with no screening by free carriers or by a nearby defect of the other sign. The initial-state part is from the Kohn–Sham core level in the ground state, and the screening part is the rest, which is negative where the electrons screen the hole better than at the reference. The final state is the one that an SCF with a closed shell reached, and there are no satellites, widths or intensities. Few atoms lie beside a dilute defect, so a shift doesn't show that its peak could be seen. A small v is a vacancy.", "lab_check": "This method missed its lab check, whose mark was a mean miss of 25%. On 36 shifts of a host's atom with one or two known bonds changed, r²SCAN's mean miss was 0.63 eV, or 56% of the measured shifts' mean size (59% in HSE06 and 52% in PBEsol). Of the 34 that were measured at 0.3 eV or more, it gave 33 the right sign and 1 almost no shift, but it gave the smaller shift of Si–H in silicon the wrong sign. All are lines of O, C, Si, Ge or As, so no metal's line was checked, and none was measured at a lone defect in a bulk crystal. They are of the same bond at a surface, at an interface or in a film, where its strain, screening and charge differ. Our shift was too large in 13 of the 14 where our defect was charged (mostly O–H), and too small in 15 of the 22 where it was neutral. On 6 shifts between two forms of a guest, mostly in heavily doped or implanted samples, r²SCAN's mean miss was 2.55 eV (89%), with every sign right. Most of that miss is from two shifts in SiO₂ between forms of opposite charge, which it made about 2.5 times too large.", "known_error": "In our tests in r²SCAN, a cell about twice as large moved 35 shifts at 16 charged defects by a mean 0.02 eV (1.5% of their mean size) and at most 0.08, and 12 shifts at 6 neutral ones by a mean 0.04 eV (6%) and at most 0.15, at a deep defect in silicon. A cutoff of 600 eV with harder PAW files for the light elements moved 20 shifts by a mean 0.01 eV (0.7%). Like atoms' core levels in the perfect cells differ by up to 0.04 eV, and mostly by under 0.01, so a shift of under 0.1 eV means little. Searching 47 defects again, with three times the random moves, found a state that was over 0.1 eV lower at 5 of their 154 stable charges (3%), all in oxides.", "lines": [{"line": "Ga 2p", "atom": "Ga1", "which": "part of the defect itself, on no site of Ga's own or sharing one", "neighbours_in_r²SCAN": "4 Ga at 2.18 Å", "Bader_charge_in_r²SCAN_e": -0.58, "against": "the line of Ga in the perfect crystal", "shift_eV": {"r²SCAN": -3.42, "HSE06": -3.59, "PBEsol": -3.14}, "agreement_between_methods": "The three methods agree on the sign. They span 0.45 eV, or 13% of their mean size.", "parts_in_r²SCAN_eV": {"initial_state": -2.08, "screening": -1.34}, "alignment_and_images_included_in_r²SCAN_eV": -0.61, "reference_sites_in_r²SCAN": [{"neighbours": "4 N at 1.95 Å", "Bader_charge_e": 1.61}]}, {"line": "N 1s", "atom": "N10", "which": "of the N at and around the defect, the one with the largest initial-state shift, which is on or near a site of its own, 3.3 Å from the nearest part of the defect", "neighbours_in_r²SCAN": "4 Ga at 1.90 to 1.99 Å", "Bader_charge_in_r²SCAN_e": -1.61, "against": "the line of N in the perfect crystal", "shift_eV": {"r²SCAN": -1.07, "HSE06": -1.1, "PBEsol": -1.03}, "agreement_between_methods": "The three methods agree on the sign. They span 0.07 eV, or 7% of their mean size.", "parts_in_r²SCAN_eV": {"initial_state": -0.98, "screening": -0.09}, "alignment_and_images_included_in_r²SCAN_eV": -0.57, "reference_sites_in_r²SCAN": [{"neighbours": "4 Ga at 1.95 Å", "Bader_charge_e": -1.61}]}], "structure_in_r²SCAN": {"shape": "One Ga lies on a 4-fold site of N, with 4 Ga at 2.18 Å.", "largest_force_eV_per_Å": 0.03, "triplet_above_the_closed_shell_at_this_structure_and_k_point_eV": 1.35, "nearest_and_most_shifted_atoms": {"columns": "atom, x, y and z (Å from the defect's middle), Bader charge (e), and initial-state shift (eV; Ga 2p and N 1s) from its own site in the perfect crystal, or for one of the defect's own atoms from its reference", "rows": ["Ga1 0.000 0.000 0.000 -0.58 -2.08", "Ga2 -1.779 -1.016 0.740 +1.08 -1.31", "Ga3 1.782 -1.016 0.742 +1.09 -1.30", "Ga4 0.008 2.053 0.739 +1.09 -1.29", "Ga5 0.009 0.003 -2.184 +1.10 -1.28", "Ga6 0.004 -0.001 3.114 +1.62 -0.63", "N7 -1.677 -2.862 0.011 -1.61 -0.93", "N8 1.678 -2.862 0.016 -1.61 -0.92", "N9 -1.642 2.887 0.014 -1.61 -0.91", "N10 -1.651 -0.952 -2.724 -1.61 -0.98", "N11 1.663 2.881 0.021 -1.61 -0.92", "N12 0.013 1.923 -2.715 -1.61 -0.97", "N13 1.671 -0.956 -2.717 -1.61 -0.97", "N14 -3.330 -0.012 0.014 -1.61 -0.90", "N15 0.005 1.933 2.718 -1.62 -0.95", "N16 3.336 -0.011 0.021 -1.61 -0.90"]}, "primitive_cell_Å": ["3.1839 0.0000 0.0000", "-1.5920 2.7574 0.0000", "0.0000 0.0000 5.1846"], "supercell_matrix": [[3, -1, 1], [-2, -3, 2], [1, -2, -2]], "nearest_image_Å": 12.6}, "run_times": ["r²SCAN relaxation in VASP, with core levels and a triplet's single point (156 atoms): 1,081 s on 16 vCPUs (AMD EPYC).", "r²SCAN relaxation of the perfect cell in VASP, with core levels (156 atoms): 701 s on 16 vCPUs (AMD EPYC).", "r²SCAN single point in VASP, and its Bader charges in critic2, 2 runs (156 atoms): 599 to 605 s each on 16 vCPUs (AMD EPYC).", "r²SCAN single points without a core hole and with each, in VASP, from a semilocal warm-up, 3 runs (156 atoms): 970 to 1,487 s each on 16 vCPUs (AMD EPYC).", "HSE06 single point without a core hole, in VASP, from a semilocal warm-up, 2 runs (156 atoms): 3,015 to 3,193 s each on 16 vCPUs (AMD EPYC).", "HSE06 single point with a core hole, in VASP, from a semilocal warm-up, 4 runs (156 atoms): 1,786 to 3,270 s each on 16 vCPUs (AMD EPYC, Intel Xeon).", "PBEsol single points without a core hole and with each, in VASP, from a semilocal warm-up, 3 runs (156 atoms): 486 to 956 s each on 16 vCPUs (AMD EPYC).", "PBEsol single point without a core hole, in VASP, from a semilocal warm-up (156 atoms): 181 s on 16 vCPUs (Intel Xeon)."]}